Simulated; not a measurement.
{"formula": "Cu3VTe3Se", "space_group": "R3m", "property": "surface energy and band edges", "of": {"face": "(1 1 -2 0)", "termination": "half a plane of Cu2Te2, with CuVTeSe at 2.08 Å beneath it as cut"}, "method": {"name": "r²SCAN on a slab, with HSE06 for the band edges that are marked so", "program": "dft", "known_error": "In our tests on ten faces, ionisation energies were on average 0.4 eV off in HSE06 and 0.8 in r²SCAN, and up to 1.1 and 1.7 too low (MgO), and seven faces' affinities 0.3 and 0.4 eV off on average, and up to 0.9 and 1.2; the surface energy is untested."}, "notes": ["The band edges are the crystal's own, and leave out the face's states in the gap.", "The cut leaves half of one plane on each side, and a face that ends in a whole plane can have very different values.", "The slab is bare and stoichiometric. A learned potential (PET-OMat) chose its cut and starting positions, from which r²SCAN relaxed it, with its middle held. A reconstruction may have been missed.", "The values leave out spin–orbit coupling.", "The remaining notes are on the crystal's structure and ground state.", "r²SCAN puts Cu's and Ag's filled d levels too high, so such a compound's gap is typically 0.6 to 1.1 eV too narrow, and can close."], "values": {"surface_energy_J_per_m2": 0.56, "ionisation_energy_eV": 4.37, "electron_affinity_eV": 3.71, "ionisation_energy_hse06_eV": 4.61, "electron_affinity_hse06_eV": 3.51, "gap_at_face_eV": 0.55, "empty_surface_states_below_conduction_bottom_eV": 0.11, "tensile_surface_stress_averaged_over_directions_N_per_m": 0.1, "outer_atoms_move_out_from_slab_middle_A": {"Cu": -0.31, "Te": 0.01}}, "structure": {"cell": {"a": 8.174, "c": 10.265}, "sites": [["Cu", "9b", 0.1638, 0.8362, 0], ["V", "3a", 0, 0, 0.1662], ["Te", "9b", 0.1704, 0.8296, 0.2496], ["Se", "3a", 0, 0, 0.9379]], "relaxed_in": "r²SCAN", "starting_structure": "a calculated one from the Materials Project", "slab": {"atoms": 40, "thickness_A": 20.4, "surface_cell": {"a": 5.83, "b": 8.31, "gamma": 88.6}}}, "ground_state": {"method": "r²SCAN", "program": "dft", "energy_above_hull_meV_per_atom": 2, "magnetic_order": "none"}, "notes_on_the_results": {"notes": ["The cut breaks 4.1 Cu–Se (2.40 Å) and 4.1 Cu–Te (2.56 Å) bonds per nm², besides 4.1 Cu–V (2.88 Å) contacts, for the two new faces together.", "Another cut of this face gives 0.59 J/m²."]}, "run_times": {"this_property": ["The learned potential PET-OMat, first guess at the structure, which DFT may not use (8 atoms): 8 s on 4 vCPUs (AMD EPYC).", "The learned potential PET-OMat, screening and relaxations of candidate slabs, 3 runs (at most 128 atoms): from 49 s (1 face) to 3.9 min (12 faces) on 16 vCPUs (AMD EPYC), summing to 5.7 min.", "r²SCAN single point, 16 runs: from 12 s (16 atoms, 96 k-points) to 3.3 min (64 atoms, 16 k-points, cell with vacuum) on 16 vCPUs, summing to 19 min.", "r²SCAN single point, 7 runs: from 28 s (8 atoms, 150 k-points) to 1.8 min (8 atoms, 931 k-points) on 4 vCPUs (Intel Xeon), summing to 6.7 min.", "r²SCAN relaxation in a fixed cell, 9 runs (cell with vacuum): from 36 s (40 atoms, 25 k-points, 4 steps) to 1.9 min (64 atoms, 9 k-points, 5 steps) on 16 vCPUs, summing to 9.6 min.", "r²SCAN single point with band energies, 4 runs (cell with vacuum): from 2.4 min (40 atoms, 49 k-points, bands at 7 k-points) to 4.7 min (40 atoms, 20 k-points, bands at 29 k-points) on 16 vCPUs, summing to 12 min.", "r²SCAN single point with band energies (8 atoms, 108 k-points, bands at 1 k-point): 13 s on 4 vCPUs (Intel Xeon).", "HSE06 single point with band energies (8 atoms, 108 k-points, bands at 5 k-points): 59 s on 16 vCPUs (AMD EPYC).", "HSE06 single point (8 atoms, 108 k-points): 55 s on 16 vCPUs (AMD EPYC).", "HSE06 single point, 4 runs (cell with vacuum): from 78 s (24 atoms, 9 k-points) to 4.7 min (48 atoms, 4 k-points) on 16 vCPUs, summing to 11 min.", "Together these used 16 vCPU-hours.", "These runs were for 5 cuts of its faces together."]}}